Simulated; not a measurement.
{"formula": "Y2Pt4Ge3Si", "space_group": "P-4m2", "property": "Bader charges", "method": {"name": "r²SCAN, with Bader's analysis of the density", "program": "our DFT code", "known_error": "In our tests on over 100 crystals, our DFT code's and VASP's mean charges of an element differed by 0.01 e in the median, and by about 0.3 e at most, in perchlorates, where our DFT code's match a calculation with all the electrons."}, "notes": ["Sites are numbered by element in the order of the structure's list, and are given only where an element's atoms differ by 0.05 e or more.", "A Bader charge is not an oxidation state: in a salt it's usually smaller, and in an alloy it also counts how the atoms share the space.", "Our own script averages the atoms' charges, and gives any maximum of the density on a bond between two like atoms of a non-metal or metalloid to those atoms.", "Electrons between the atoms, as in an electride, count as an atom's unless the density has a maximum there.", "The values leave out spin–orbit coupling."], "structure": {"cell": {"a": 4.264, "c": 9.958}, "sites": [["Y", "2g", 0, 0.5, 0.2536], ["Pt", "1a", 0, 0, 0], ["Pt", "1b", 0.5, 0.5, 0], ["Pt", "2g", 0, 0.5, 0.6201], ["Ge", "1c", 0.5, 0.5, 0.5], ["Ge", "2g", 0, 0.5, 0.8647], ["Si", "1d", 0, 0, 0.5]], "relaxed_in": "r²SCAN", "starting_structure": "a calculated one from the Alexandria database"}, "values": {"mean_charges_e": {"Y": 1.82, "Pt": -1.36, "Ge": 0.31, "Si": 0.9}, "charges_of_unlike_sites_e": {"Pt1": -0.96, "Pt2": -0.97, "Pt3": -1.76, "Ge1": 0.39, "Ge2": 0.26}, "mean_basin_volumes_Å3": {"Y": 15.5, "Pt": 23.2, "Ge": 15.0, "Si": 12.3}}, "ground_state": {"method": "r²SCAN", "program": "our DFT code", "energy_above_hull_meV_per_atom": 20, "magnetic_order": "none"}, "run_times": {"this_property": ["Our DFT code, r²SCAN single point with Bader charges (10 atoms, 486 k-points): 40 s on 4 vCPUs (AMD EPYC)."]}}